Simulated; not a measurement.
{"material": "amorphous SiO₂/largely crystalline HfO₂ with an oxide layer of 75% V and 25% Ta", "family": "dipole layers between amorphous silica and largely crystalline hafnia", "design": {"dopant": "Ta", "codopant": "V", "share": 75}, "added_cations_1e14_per_cm2": {"Ta": 1.81, "V": 5.44}, "method": "Learned potentials made this structure. NEP89 quenched the two films, and PET-MAD relaxed them, and then, with every mass set to 25 u, melted the middle of the stack at 5000 K, held it at 3200 K for 4.5 ps, cooled it to 1400 K in 9 ps and then to 100 K, and relaxed it. r²SCAN at 500 eV (PAW, Γ point, dipole correction) then relaxed it for up to 12 steps, towards 0.12 eV/Å. Atoms tagged 0 stayed where the potentials put them, and those tagged 2 moved as one body. The undoped stacks' and crystalline oxides' values were calculated beforehand in the DFT code, with the same PAW files. A threshold shift is the vacuum step of a blank, which is the same stack with a layer of HfO₂, less this stack's.", "check_against_measurements": "This method missed its check: for six elements, differences between mean shifts were 0.32 V off, where 0.25 was allowed and predicting no change gives 0.44. That supports a large change's direction, and not its size. The other quantities are unchecked. No measured shift was compared for V.", "limits": "There is no silicon channel, gate metal or fixed charge, and the layer was put at the interface by hand. The potentials have no explicit long-range electrostatics. PET-MAD's energies favour large dipoles more than r²SCAN's do, so it probably exaggerates differences between layers. The slab's free faces can set its gap. The melt's height is fixed by an assumed volume for each oxide, which the added thickness mostly repeats.", "note": "This is one small glass. Its step scatters from glass to glass by 0.6 to 1.2 V, depending on the layer, so only the mean of many is a prediction. A state's shares are as the DFT code divides it among the atoms, and another division would give other shares.", "zero_of_the_shifts": "The blank only adds HfO₂ to HfO₂, which should shift nothing, yet its vacuum step lies 0.26 ± 0.05 V from that of the stack with no layer, for an unknown cause. So the zero of these shifts is unsure by about that much, and those from the blank were mostly more negative than the measured ones.", "threshold_shift_of_all_cells_V": {"mean": -0.383, "standard_error": 0.068, "cells": 124, "mean_from_the_stack_with_no_layer": -0.123}, "r2SCAN": {"vacuum_step_hafnia_less_silica_eV": -0.879, "slab_gap_eV": 1.54, "highest_filled_state_shares": {"O": 0.94, "Si": 0.0, "Hf": 0.06, "V": 0.0, "Ta": 0.0}, "lowest_empty_state_shares": {"O": 0.25, "Si": 0.0, "Hf": 0.01, "V": 0.73, "Ta": 0.01}, "threshold_shift_V": -1.027, "largest_force_left_eV_per_angstrom": 0.11, "dopants": {"Ta": {"effective_coordination_number": 4.42, "oxygen_bond_angstrom": 1.896, "share_of_its_oxygens_on_Si": 0.11, "share_of_its_oxygens_on_Hf": 0.56}, "V": {"effective_coordination_number": 3.97, "oxygen_bond_angstrom": 1.739, "share_of_its_oxygens_on_Si": 0.38, "share_of_its_oxygens_on_Hf": 0.42}}, "Si_O_Si_bridges": 41, "oxygens_on_one_Si": 14, "O_O_bonds": 0}, "structure_from_the_learned_potentials": {"cell_angstrom": [10.5, 10.5, 30.0], "elements": "O O O O O Si O Si O O O O Si O Si O Si O Si O O O O Si O Si Si Si O Si O O O Si O Si Si O Si Si O O Si O O Si O Si O O O O O O O Si Si O O O O Si O O O O O O Si O O Si O Hf O O O O Hf Hf O O Hf O O Hf O O Hf O Hf O O O O O Hf O Hf O O O O O O O Hf O O O Hf Hf Hf O O Hf O Hf Hf O O O Hf Hf Hf O O O O O O Hf Hf Hf O O Hf O O O O O O Hf V O O O O O V O O O V O O Ta O O O V O O O O O Ta V V O O", "tags": "0001011101010110011000000001011011100000001011011100110001011111101111011222212112112211212122221211222212212112211212122211112221121112111112121111111111111111111111111111", "positions_angstrom": [[1.98, 3.914, 7.957], [7.871, 2.614, 8.074], [5.545, 5.747, 6.578], [4.804, 7.679, 10.069], [4.013, 0.08, 5.998], [1.461, 1.858, 11.808], [3.766, 5.153, 10.475], [1.09, 4.956, 11.752], [9.98, 6.447, 5.197], [5.569, 6.998, 17.405], [4.756, 4.007, 8.346], [5.461, 0.543, 11.872], [0.583, 4.335, 8.686], [6.734, 9.426, 10.215], [1.889, 8.556, 11.543], [0.914, 9.46, 8.936], [7.845, 2.907, 6.459], [10.265, 5.751, 12.335], [1.941, 0.128, 9.515], [8.814, 4.104, 5.938], [8.344, 1.584, 5.624], [6.611, 7.559, 8.256], [1.002, 4.284, 5.543], [5.262, 9.753, 6.614], [1.362, 9.98, 6.422], [8.335, 0.04, 6.146], [10.143, 5.045, 6.037], [9.015, 1.242, 12.038], [5.351, 8.254, 5.991], [7.605, 5.286, 10.823], [0.136, 1.046, 12.384], [2.798, 0.661, 8.25], [4.642, 6.642, 12.482], [6.64, 9.938, 11.767], [1.081, 3.398, 12.087], [9.176, 7.733, 5.835], [5.084, 4.227, 6.777], [10.095, 8.07, 7.132], [2.203, 3.553, 6.368], [0.196, 9.522, 7.487], [6.27, 3.27, 6.209], [4.989, 9.603, 8.202], [4.64, 1.939, 12.106], [9.394, 0.018, 7.401], [8.796, 1.495, 10.424], [4.929, 4.19, 9.908], [2.123, 1.965, 6.064], [3.968, 6.668, 10.986], [8.342, 2.404, 12.92], [6.256, 5.123, 9.986], [6.756, 10.362, 6.486], [8.835, 9.25, 5.217], [2.448, 7.225, 10.841], [3.012, 1.668, 12.316], [10.26, 2.956, 8.859], [2.582, 0.539, 6.651], [6.294, 7.138, 6.708], [2.562, 9.81, 10.783], [7.734, 7.048, 6.027], [7.145, 5.451, 12.378], [8.497, 4.038, 10.366], [7.18, 0.067, 16.368], [8.469, 6.671, 10.514], [2.196, 5.601, 12.832], [1.441, 1.484, 10.224], [10.331, 5.324, 7.639], [4.889, 2.806, 10.721], [0.923, 5.049, 10.123], [8.78, 2.742, 9.421], [6.94, 8.962, 16.382], [3.7, 4.014, 5.96], [5.795, 8.595, 9.205], [6.374, 3.517, 18.608], [1.733, 7.314, 23.276], [5.23, 0.631, 24.803], [10.482, 0.944, 22.977], [5.229, 3.438, 24.741], [1.969, 3.855, 19.573], [8.733, 2.064, 23.271], [4.73, 0.121, 18.427], [0.551, 5.469, 16.972], [1.73, 0.631, 24.798], [3.409, 2.604, 20.431], [6.131, 10.178, 19.675], [5.234, 8.691, 24.749], [5.234, 7.315, 23.28], [10.499, 7.358, 18.557], [3.977, 9.485, 16.505], [3.483, 9.979, 24.375], [5.214, 7.751, 21.087], [10.484, 9.981, 24.373], [3.945, 5.036, 18.028], [3.482, 0.945, 22.983], [8.733, 5.878, 24.801], [5.228, 5.877, 24.803], [6.986, 8.723, 22.798], [0.029, 0.166, 20.93], [10.482, 6.197, 22.981], [7.195, 8.878, 20.679], [6.722, 5.832, 19.909], [1.731, 5.877, 24.796], [3.482, 6.198, 22.981], [1.729, 3.438, 24.736], [6.982, 6.199, 22.988], [5.316, 2.707, 13.334], [3.476, 3.467, 22.786], [10.48, 4.727, 24.365], [3.528, 0.392, 20.082], [10.482, 8.718, 22.795], [9.216, 1.925, 21.159], [10.41, 3.423, 20.492], [3.478, 4.728, 24.367], [5.231, 2.063, 23.274], [9.64, 3.39, 18.619], [7.712, 7.982, 18.747], [6.984, 9.981, 24.379], [5.316, 2.257, 21.162], [1.731, 2.063, 23.267], [8.833, 6.15, 19.674], [1.736, 8.689, 24.744], [8.731, 3.439, 24.74], [10.477, 3.469, 22.782], [4.838, 6.31, 19.546], [9.621, 4.035, 16.821], [1.689, 5.728, 18.866], [8.814, 9.902, 20.633], [6.98, 3.472, 22.788], [6.982, 0.948, 22.989], [8.734, 8.69, 24.753], [0.214, 5.494, 20.202], [4.026, 2.219, 18.419], [6.98, 4.728, 24.372], [6.569, 3.87, 20.648], [3.334, 8.933, 20.645], [2.842, 6.858, 20.084], [8.737, 0.632, 24.8], [7.032, 2.643, 14.401], [1.54, 1.971, 21.194], [4.608, 4.573, 20.541], [8.579, 7.359, 21.184], [9.052, 7.624, 16.199], [3.491, 8.721, 22.793], [8.173, 5.797, 17.565], [8.734, 7.317, 23.281], [7.4, 7.376, 17.203], [5.364, 3.4, 16.089], [8.552, 4.429, 20.75], [6.378, 6.727, 14.649], [0.406, 0.79, 19.007], [2.458, 8.481, 13.079], [9.497, 7.225, 11.845], [7.336, 0.782, 14.943], [8.578, 0.312, 17.229], [8.175, 3.753, 15.544], [3.97, 7.9, 16.914], [1.116, 7.094, 14.89], [4.182, 8.579, 18.75], [0.296, 7.594, 16.733], [8.136, 10.38, 12.223], [8.494, 7.607, 13.042], [1.456, 9.246, 20.809], [2.508, 6.963, 13.98], [0.258, 8.453, 11.57], [6.23, 8.689, 12.721], [2.385, 7.352, 17.356], [3.708, 7.052, 15.173], [0.143, 2.243, 16.354], [10.384, 0.654, 17.263], [4.955, 3.581, 17.661], [6.368, 6.959, 13.092], [0.628, 9.55, 16.594], [6.013, 0.845, 17.124]]}, "structure_after_r2SCAN": {"cell_angstrom": [10.5, 10.5, 30.0], "elements": "O O O O O Si O Si O O O O Si O Si O Si O Si O O O O Si O Si Si Si O Si O O O Si O Si Si O Si Si O O Si O O Si O Si O O O O O O O Si Si O O O O Si O O O O O O Si O O Si O Hf O O O O Hf Hf O O Hf O O Hf O O Hf O Hf O O O O O Hf O Hf O O O O O O O Hf O O O Hf Hf Hf O O Hf O Hf Hf O O O Hf Hf Hf O O O O O O Hf Hf Hf O O Hf O O O O O O Hf V O O O O O V O O O V O O Ta O O O V O O O O O Ta V V O O", "tags": "0001011101010110011000000001011011100000001011011100110001011111101111011222212112112211212122221211222212212112211212122211112221121112111112121111111111111111111111111111", "positions_angstrom": [[1.98, 3.914, 7.957], [7.871, 2.614, 8.074], [5.545, 5.747, 6.578], [4.667, 7.512, 9.884], [4.013, 0.08, 5.998], [1.27, 1.792, 11.819], [3.622, 5.048, 10.451], [0.94, 4.898, 11.736], [9.98, 6.447, 5.197], [5.137, 6.752, 17.281], [4.756, 4.007, 8.346], [5.278, 0.474, 11.962], [0.583, 4.335, 8.686], [6.525, 9.303, 10.328], [1.783, 8.507, 11.508], [0.914, 9.46, 8.936], [7.845, 2.907, 6.459], [10.128, 5.729, 12.292], [1.93, 0.115, 9.518], [8.814, 4.104, 5.938], [8.344, 1.584, 5.624], [6.611, 7.559, 8.256], [1.002, 4.284, 5.543], [5.262, 9.753, 6.614], [1.362, 9.98, 6.422], [8.335, 0.04, 6.146], [10.143, 5.045, 6.037], [8.823, 1.193, 12.026], [5.351, 8.254, 5.991], [7.515, 5.186, 10.9], [-0.059, 1.0, 12.387], [2.798, 0.661, 8.25], [4.628, 6.552, 12.365], [6.455, 9.859, 11.863], [0.869, 3.338, 12.05], [9.176, 7.733, 5.835], [5.084, 4.227, 6.777], [10.095, 8.07, 7.132], [2.203, 3.553, 6.368], [0.196, 9.522, 7.487], [6.27, 3.27, 6.209], [4.989, 9.603, 8.202], [4.403, 1.859, 12.058], [9.394, 0.018, 7.401], [8.708, 1.476, 10.406], [4.772, 4.049, 9.924], [2.123, 1.965, 6.064], [3.876, 6.572, 10.915], [8.072, 2.304, 12.901], [6.129, 4.889, 10.184], [6.756, 10.362, 6.486], [8.835, 9.25, 5.217], [2.376, 7.183, 10.83], [2.798, 1.579, 12.372], [10.26, 2.956, 8.859], [2.582, 0.539, 6.651], [6.294, 7.138, 6.708], [2.517, 9.762, 10.788], [7.734, 7.048, 6.027], [7.126, 5.393, 12.468], [8.49, 4.025, 10.381], [6.772, -0.142, 16.25], [8.282, 6.617, 10.525], [2.069, 5.507, 12.79], [1.348, 1.428, 10.234], [10.331, 5.324, 7.639], [4.566, 2.6, 10.591], [0.866, 5.052, 10.117], [8.773, 2.735, 9.422], [6.529, 8.756, 16.271], [3.7, 4.014, 5.96], [5.703, 8.523, 9.197], [5.959, 3.166, 18.508], [1.233, 6.979, 23.14], [4.731, 0.296, 24.668], [9.983, 0.61, 22.841], [4.73, 3.103, 24.606], [1.511, 3.547, 19.407], [8.234, 1.729, 23.135], [4.293, -0.142, 18.314], [0.188, 5.229, 16.861], [1.231, 0.297, 24.663], [2.909, 2.275, 20.279], [5.561, 9.855, 19.69], [4.734, 8.356, 24.614], [4.734, 6.98, 23.144], [10.081, 7.086, 18.466], [3.577, 9.297, 16.446], [2.984, 9.645, 24.239], [4.738, 7.4, 20.969], [9.984, 9.647, 24.237], [3.623, 4.687, 17.865], [2.982, 0.611, 22.848], [8.233, 5.544, 24.665], [4.728, 5.543, 24.668], [6.487, 8.388, 22.663], [-0.466, -0.174, 20.811], [9.982, 5.863, 22.846], [6.706, 8.546, 20.565], [6.265, 5.518, 19.748], [1.231, 5.543, 24.661], [2.982, 5.864, 22.845], [1.229, 3.104, 24.6], [6.482, 5.864, 22.852], [5.066, 2.801, 13.155], [2.976, 3.133, 22.65], [9.98, 4.392, 24.23], [2.992, 0.106, 19.897], [9.982, 8.384, 22.66], [8.725, 1.601, 21.015], [9.915, 3.084, 20.337], [2.979, 4.393, 24.232], [4.731, 1.729, 23.139], [9.217, 3.075, 18.42], [7.251, 7.721, 18.621], [6.484, 9.646, 24.244], [4.814, 1.943, 21.016], [1.231, 1.728, 23.132], [8.349, 5.846, 19.525], [1.236, 8.354, 24.609], [8.231, 3.105, 24.604], [9.978, 3.134, 22.647], [4.39, 5.99, 19.419], [9.38, 3.71, 16.639], [1.215, 5.441, 18.777], [8.32, 9.576, 20.508], [6.481, 3.138, 22.653], [6.483, 0.614, 22.854], [8.234, 8.356, 24.617], [-0.273, 5.164, 20.063], [3.584, 1.926, 18.26], [6.481, 4.394, 24.236], [6.088, 3.555, 20.537], [2.871, 8.643, 20.532], [2.379, 6.573, 19.952], [8.237, 0.297, 24.665], [6.66, 2.511, 14.34], [1.047, 1.664, 21.061], [4.142, 4.277, 20.425], [8.096, 7.018, 21.054], [8.672, 7.435, 16.111], [2.991, 8.387, 22.658], [7.736, 5.586, 17.406], [8.234, 6.983, 23.145], [6.976, 7.134, 17.053], [5.06, 3.074, 15.935], [8.077, 4.093, 20.571], [6.179, 6.568, 14.675], [-0.088, 0.518, 18.912], [2.233, 8.401, 13.078], [9.363, 7.21, 11.8], [6.764, 0.614, 14.828], [8.261, 0.096, 16.93], [7.858, 3.557, 15.463], [3.576, 7.698, 16.87], [0.776, 6.933, 14.814], [3.764, 8.276, 18.65], [-0.098, 7.365, 16.66], [7.975, 10.315, 12.197], [8.408, 7.599, 13.033], [0.999, 8.942, 20.706], [2.196, 6.864, 13.952], [0.145, 8.402, 11.463], [6.102, 8.624, 12.858], [2.01, 7.071, 17.252], [3.413, 6.868, 15.091], [-0.086, 1.983, 16.191], [10.052, 0.415, 17.126], [4.588, 3.24, 17.512], [6.261, 6.869, 13.124], [0.321, 9.296, 16.548], [5.713, 0.603, 17.183]]}, "run_times": ["melt and quench of 2 cells with the learned potential PET-MAD, 64 runs (172 atoms): 4,335 to 5,712 s each on 4 vCPUs (AMD EPYC).", "r²SCAN relaxation, 128 runs (172 atoms): 114 to 1,247 s each on 16 vCPUs (AMD EPYC, Intel Xeon).", "HSE06 single point, 4 runs (172 atoms): 740 to 2,369 s each on 16 vCPUs (AMD EPYC, Intel Xeon)."]}